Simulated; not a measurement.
{"material": "amorphous As₃₁Ge₁₃Se₅₆", "nominal_atomic_percent": {"As": 31.0, "Ge": 13.0, "Se": 56.0}, "how_its_cells_were_made": "A learned potential (a NEP) cooled 6 melts of about 100 atoms (starting temperature 1200 K) at 0.7 K/ps, under 0.3 GPa, and another, PET-MAD, annealed them. VASP, in r²SCAN+rVV10 without spin, then relaxed each glass's atoms and volume at 0 K. The melts were cooled under a load, which was chosen to bring six trial glasses near their measured densities. So fast a quench leaves more disorder than a real glass has, and the composition may really crystallise or unmix.", "cell": "Number 2 of 6. One cell's values scatter about the glass's.", "atoms_in_the_cell": {"As": 32, "Ge": 13, "Se": 57}, "structure": {"method": "A learned potential's quench, last relaxed in r²SCAN+rVV10 by our DFT code.", "cubic_cell_side_angstrom": 14.524, "positions_angstrom": {"As": [[11.98, 8.43, 10.89], [13.96, 3.05, 4.27], [4.8, 3.37, 5.12], [12.23, 9.1, 13.26], [7.35, 4.97, 12.19], [3.31, 9.0, 8.5], [6.34, 7.31, 14.18], [10.25, 7.38, 6.85], [4.14, 1.31, 6.4], [8.48, 5.62, 3.73], [12.49, 5.14, 2.58], [5.12, 10.55, 10.46], [0.56, 0.23, 12.25], [14.05, 9.44, 1.72], [14.04, 1.4, 2.33], [5.57, 1.07, 2.29], [14.04, 7.19, 5.02], [9.03, 14.06, 10.29], [7.64, 3.06, 10.6], [12.48, 14.51, 14.26], [10.48, 6.39, 11.12], [8.97, 3.23, 0.74], [7.57, 1.41, 12.51], [4.71, 10.97, 8.01], [8.76, 11.68, 7.5], [11.65, 6.17, 0.47], [13.34, 11.8, 1.48], [4.02, 4.5, 13.92], [14.44, 11.22, 5.06], [1.87, 1.25, 9.02], [2.81, 13.65, 9.85], [7.25, 12.83, 9.12]], "Ge": [[0.31, 4.53, 0.06], [7.03, 6.29, 6.5], [10.02, 13.7, 6.73], [3.42, 5.87, 7.19], [10.62, 3.36, 8.52], [10.97, 11.95, 12.5], [7.08, 13.9, 5.22], [0.18, 6.97, 8.72], [5.0, 13.53, 13.71], [12.97, 1.36, 6.82], [2.36, 11.3, 0.59], [13.41, 9.27, 6.22], [5.77, 10.35, 0.52]], "Se": [[5.26, 13.71, 3.76], [12.68, 4.55, 13.54], [0.19, 5.89, 2.01], [10.25, 13.66, 13.98], [5.57, 5.18, 8.0], [9.94, 9.92, 13.2], [0.56, 1.44, 5.75], [11.15, 9.62, 6.86], [7.31, 8.78, 1.36], [8.24, 3.33, 3.03], [8.08, 8.2, 7.49], [1.17, 9.31, 14.52], [0.94, 12.94, 1.54], [7.46, 11.04, 10.69], [0.48, 13.22, 10.38], [4.07, 10.72, 2.11], [9.33, 5.61, 0.25], [11.14, 6.07, 8.82], [3.85, 0.3, 0.79], [12.38, 13.54, 6.96], [10.88, 12.52, 10.21], [13.92, 5.66, 6.87], [2.23, 5.85, 9.26], [12.8, 1.02, 12.12], [6.92, 12.37, 14.48], [1.91, 5.54, 13.17], [3.53, 8.04, 6.3], [11.76, 2.47, 5.08], [5.48, 0.39, 11.82], [11.87, 7.02, 3.94], [12.57, 11.95, 3.72], [4.95, 9.07, 13.23], [9.3, 0.03, 4.62], [4.97, 5.45, 11.88], [5.36, 8.3, 9.6], [11.84, 1.63, 1.4], [8.76, 4.73, 5.96], [6.75, 2.85, 14.34], [10.02, 3.13, 10.95], [9.43, 0.86, 8.34], [6.3, 6.64, 4.29], [8.12, 6.88, 10.86], [3.21, 12.11, 13.01], [0.21, 9.29, 8.2], [4.86, 6.04, 1.08], [1.72, 2.13, 11.25], [13.24, 11.26, 12.69], [2.71, 4.54, 5.37], [3.92, 2.41, 8.54], [1.09, 9.76, 3.56], [7.32, 11.57, 5.62], [12.96, 2.54, 8.86], [3.88, 2.65, 2.99], [0.98, 2.34, 0.62], [2.99, 12.66, 7.7], [6.45, 0.87, 6.97], [13.79, 6.82, 10.93]]}}, "density": {"method": "The volume that VASP's r²SCAN+rVV10 gave after the learned potential's quench.", "known_error": "It was about 4% under the measured density in 32 chalcogenide glasses and films.", "g_per_cm3": 4.25}, "thermal_conductivity": {"method": "Calculated by the harmonic theory of Allen and Feldman, in r²SCAN+rVV10 without spin, by our plane-wave PAW DFT code. That relaxed the cell's atoms again at its volume, to 0.003 eV/Å, and found its force constants by perturbation theory, at 300 eV and Γ. They were interpolated to 4×4×4 wavevectors, with the long-ranged forces of the Born charges. A mode's diffusivity sums its couplings to the others by the heat flux, and we gave that sum's delta function a Gaussian's standard deviation of 0.39 meV, which is four spacings of the lower half of the modes. The modes have Bose–Einstein statistics, and the structure is frozen at every temperature. Anharmonicity, the long free paths of sound waves, any electrons' heat and a film's interfaces are left out.", "known_error": "It usually reads low, and it failed its check on changes. For about 35 chalcogenide glasses and films at room temperature, it gave a median of about 0.75 of the measured value, and 0.6 to 1.15 for eight in ten. Most bulk selenides read about 0.7, as did Ge₂Sb₂Te₅, the best-measured film, while one laboratory's films and two Te-rich glasses mostly read high. It followed the changes among bulk Ge–Ga–Se glasses, but among like tellurides it did worse than assuming none. Other temperatures are unchecked, and many such glasses soften or crystallise below 600 K.", "at_300_k_w_per_m_k": 0.147, "along_x_y_and_z_at_300_k_w_per_m_k": [0.155, 0.134, 0.152], "by_temperature_w_per_m_k": {"100 K": 0.13, "150 K": 0.14, "200 K": 0.144, "250 K": 0.146, "300 K": 0.147, "400 K": 0.149, "500 K": 0.149, "600 K": 0.15}}, "dielectric_response": {"method": "Perturbation theory in r²SCAN+rVV10 by our DFT code, on one shifted k-point, with the ions' part from the harmonic modes at Γ. One soft mode can dominate that part in a cell.", "known_error": "These weren't checked against measurements, and defect levels in a quenched cell's gap can inflate them. In 99 chalcogenide cells the electronic constant was a median 6% above that of a method in VASP, and the static one 9%.", "electronic_dielectric_constant": 7.36, "static_dielectric_constant": 9.65, "mean_born_charges_e": {"As": 1.17, "Ge": 2.42, "Se": -1.21}}, "run_times": ["r²SCAN+rVV10 relaxation, perturbation theory with a field and Allen–Feldman sums in our DFT code (102 atoms): 1,133 s on 16 vCPUs (AMD EPYC)."]}